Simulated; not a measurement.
{"formula": "Ba2PtSn", "space_group": "P2_1/m", "property": "Mössbauer parameters", "of": {"nucleus": "119Sn"}, "method": {"name": "r²SCAN", "program": "dft", "known_error": "In our tests its isomer shifts missed 27 measured ones by 0.12 mm/s on average, and its splittings were typically a quarter off, and too large for tin(II)."}, "notes": ["The parameters are for atoms at rest. Velocities are for the γ ray of 23.87 keV. The splitting has the sign of eQVzz, for the excited level's tabulated quadrupole moment Q of −132 mb (Stone, IAEA, INDC(NDS)-0833, 2021).", "The isomer shift is against CaSnO₃ or SnO₂, from the density at the nucleus by a straight line that is fitted to the measured shifts of 27 sites. How well it ranks similar crystals hasn't been tested.", "Spin–orbit coupling is left out, which can move the gradients at and beside Pt and Sn. In our tests it moved some heavy elements' by next to nothing, and Bi's in Bi₂Se₃ by over half."], "caution": "The crystal's structure or ground state is in some doubt; see the notes after the results.", "structure": {"cell": {"a": 6.081, "b": 5.025, "c": 9.419, "beta": 99.88}, "sites": [["Ba", "2e", 0.2185, 0.25, 0.4514], ["Ba", "2e", 0.7275, 0.25, 0.9074], ["Pt", "2e", 0.1716, 0.25, 0.7779], ["Sn", "2e", 0.6842, 0.25, 0.264]], "relaxed_in": "r²SCAN", "starting_structure": "a calculated one from the Alexandria database"}, "values": {"sites": {"Sn": {"isomer_shift_mm_per_s": 1.83, "quadrupole_splitting_mm_per_s": -0.43, "Vzz_1e21_V_per_m2": 4.79, "asymmetry": 0.76, "Vzz_axis": "at 68° to its shortest bond (to Pt)"}}}, "ground_state": {"method": "r²SCAN", "program": "dft", "energy_above_hull_meV_per_atom": 54, "magnetic_order": "none"}, "notes_on_the_results": {"notes": ["By Löwdin's projections, Sn's valence shell holds 1.37 s and 3.11 p electrons, of which the p orbital along the axis of Vzz holds 1.04 electrons, and the two across it 1.04 each on average. These counts move charge from anions to cations, so they compare only between sites with like neighbours, and to about 0.03 electron. In our tests an imbalance of under 0.2 electron followed the gradient poorly. In a few test crystals an s electron was worth about +3.6 mm/s of shift, and a p electron −0.4.", "The remaining notes are on the crystal's structure and ground state.", "The ground state's bands, in r²SCAN, touch or overlap only slightly, and that functional can close a real gap."]}, "run_times": {"this_property": ["r²SCAN single point with electric field gradients, 2 runs (8 atoms): 24 s (700 k-points) and 31 s (1,386 k-points) on 16 vCPUs (AMD EPYC).", "r²SCAN single point (8 atoms, 320 k-points): 16 s on 16 vCPUs (AMD EPYC).", "Together these used 19 vCPU-minutes."]}}